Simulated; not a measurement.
{"formula": "Sc2TaCo3", "space_group": "Cmmm", "property": "magnetic moments under pressure", "method": {"name": "r²SCAN, from cells of slightly less and more volume with the shape and atoms relaxed, at 0 K", "program": "dft", "known_error": "In our tests of r²SCAN on three strongly magnetic metals, the net moment's fall with pressure was within 12% of the measured one in two of them, but three times too small in YFe₂, and in 29 crystals whose d ln m/d ln V was 1 or more, another meta-GGA found no magnetic order in half, and typically differed by a factor of two in the rest."}, "notes": ["The values leave out spin–orbit coupling.", "The remaining notes are on the crystal's structure and ground state.", "r²SCAN can give a metal moments that are too large, or that the real one lacks, and can choose the wrong order."], "values": {"log_moment_slope_with_log_volume": 1.48, "hydrostatic_bulk_modulus_GPa": 136}, "structure": {"cell": {"a": 4.413, "b": 13.314, "c": 3.093}, "sites": [["Sc", "4i", 0, 0.3319, 0], ["Ta", "2a", 0, 0, 0], ["Co", "2c", 0.5, 0, 0.5], ["Co", "4j", 0, 0.155, 0.5]], "relaxed_in": "r²SCAN", "starting_structure": "a calculated one from the Alexandria database"}, "ground_state": {"method": "r²SCAN", "program": "dft", "energy_above_hull_meV_per_atom": 0, "magnetic_order": "ferromagnetic"}, "notes_on_the_results": {"notes": ["With 2% less and more volume (steps of 0.02 in ln V), and the shape and atoms relaxed, in the same magnetic order, the pressure changes by +2.84 and −2.61 GPa, which is a bulk modulus of 136 GPa. Each 1% of volume changes a by 0.33%, b by 0.35% and c by 0.32%.", "The integral of the spin density's size, which is 0.95 μB per atom, changes by −2.95% when squeezed and by +2.98% when stretched, so d ln m/d ln V is 1.48. The net moment changes by 0.000 and −0.002 μB per formula unit."]}, "run_times": {"this_property": ["r²SCAN relaxation in a fixed cell, 6 runs (6 atoms, 972 k-points, spin-polarised): from 13 s to 28 s (both of those: 4 steps) on 16 vCPUs, summing to 2.2 min."]}}